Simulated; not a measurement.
{"property": "adsorption energy", "adsorbate": "HfCp(NMe2)3", "adsorbate_name": "(cyclopentadienyl)tris(dimethylamido)hafnium", "adsorbate_formula": "C11H23HfN3", "surface": "α-cristobalite SiO₂(101) with 4.9 single silanols per nm²", "series": ["Adsorption of compounds of Hf on α-cristobalite SiO₂(101) with 4.9 single silanols per nm², changing the ligands", "Adsorption of the compounds MCp(NMe2)3 on α-cristobalite SiO₂(101) with 4.9 single silanols per nm², changing the central atom M", "Adsorption of HfCp(NMe2)3 on hydroxylated crystalline oxides, changing the oxide", "Adsorption of HfCp(NMe2)3 on hydroxylated SiO₂, changing its form and face", "Adsorption of HfCp(NMe2)3 on the metals, nitrides and oxides that meet in selective deposition, changing the surface", "Adsorption of HfCp(NMe2)3 on α-cristobalite SiO₂(101), changing how the surface is ended"], "definition": "The energy of the slab with one adsorbate, less those of the relaxed clean slab and the free adsorbate, so that a negative one means binding. It has no zero-point, thermal or spin–orbit term.", "method": "Plane-wave PAW DFT, with a dipole correction and Gaussian smearing of 0.01 eV, extrapolated to none. r²SCAN+rVV10 relaxed the slabs at a cutoff of 570 eV with the Γ point. rev-vdW-DF2, RPBE-D3, HSE06-D3 and ωB97M-V are self-consistent single points on those structures, at 510 eV (570 for ωB97M-V). D3 is the dftd3 library's, with zero damping for RPBE and Becke–Johnson damping for HSE06. The free adsorbate is in a box, at Γ, relaxed from a conformer that the learned potential OrbMol chose. The DFT code's cutoffs are the middle of a smooth edge, and its single points have its search for lower electronic states. The slab's runs have no spin, and that with the adsorbate was tested for a magnetic state.", "slab": "The slab was cut from the bulk crystal, with two sheets of tetrahedra. Its lowest layers are held at the bulk's places, and their cut bonds are capped with H. Its top was annealed with the learned potential PET-MAD-S 1.6, and r²SCAN+rVV10 then chose among several forms. Its cell has 64 O, 32 Si and 16 H, and one adsorbate on one side, which is 0.61 per nm².", "search": "The learned potential PET-MAD with D3 and another learned potential proposed poses from 240 starts and 72 further moves. DFT took a few steps in 14 trials, and went on to relax 5. The search was for the whole molecule, and didn't look for its reactions, whose products may lie much lower. A further search with PET-MAD, from 80 more starts, let the molecule's ligands slip on its metal, and DFT's trials include its best whole poses. Starts were put in contact, so a barrier may lie between the gas and a structure here.", "known_errors": "Against 14 measured energies of small molecules on hydroxylated silica, r²SCAN+rVV10 failed our check. It missed them by 0.51 eV on average (95% of their mean), mostly binding too strongly, and changes between like cases by 0.30 eV (326%). The other methods' errors in the energies were 83% in rev-vdW-DF2, 78% in RPBE-D3, 101% in HSE06-D3 and 93% in ωB97M-V. All but one of those cases set a powder against the best site of a small patch of glass, which has deep hollows and strained Si. They leave out additions across a Si–O bond, by a rule made after the first results. On quartz, the one crystal, r²SCAN+rVV10's error was 5%. None of those adsorbates had Hf. In 76 adsorptions of molecules on silicon and, less often, its oxide and nitride, mostly weak ones, the mean differences from our values corrected to CCSD(T) were 8% (0.05 eV) for r²SCAN+rVV10, 10% for rev-vdW-DF2, 12% for ωB97M-V, 15% for RPBE-D3 and 17% for HSE06-D3. In 70 random cases, two searches that were at least as thorough as this one differed by over 0.05 eV in five (by up to 1.2 eV, or about 50%), and in a sixth only one of them found a minimum with the molecule whole. So a lower structure is missed in a few per cent or more. In 25 cases, 1.3 to 2 times the area moved the energy by 0.02 eV on average (1%), and 0.19 at most. In 27 cases on nine crystalline faces, a slab half as thick again moved it by 0.01 eV on average (1%) and 0.08 at most, but on rutile TiO₂(110) the thickness moved it by up to 0.3 eV (12%).", "adsorption_energy_eV": {"r²SCAN+rVV10": -1.15, "rev-vdW-DF2": -1.0, "RPBE-D3": -1.01, "HSE06-D3": -1.18, "ωB97M-V": -1.12}, "agreement": "The 5 functionals agree on the sign. They span 0.18 eV, or 16% of r²SCAN+rVV10's value.", "log10_of_the_desorption_rate_per_s": {"about": "Only an estimate, which takes the binding energy for the barrier. Its prefactor of 1e16 per second is assumed, and could be off by two or three powers of ten. Each 0.1 eV of error in the energy is about another, and r²SCAN+rVV10 mostly binds too strongly, so the true rate is probably higher, and may lie outside the range. A reaction may come first.", "150 °C": {"r²SCAN+rVV10": 2, "range_over_the_functionals": [2, 4]}, "300 °C": {"r²SCAN+rVV10": 6, "range_over_the_functionals": [6, 7]}}, "in_r²SCAN+rVV10": {"geometry": {"about": "A bond here is a distance within 0.4 Å of the sum of two covalent radii, or 0.3 Å with H.", "binding": "No atom of it is within bonding distance of the surface. It accepts 1 hydrogen bond.", "hydrogen_bonds_ang": [{"surface O–H···N": 1.57}], "height_of_its_lowest_C_over_the_outermost_O_ang": 0.96, "its_most_changed_bonds_free_and_adsorbed_ang": {"Hf–N": [[2.047, 2.13], [2.042, 2.023], [2.036, 2.02]], "C–N": [[1.445, 1.467], [1.447, 1.468], [1.447, 1.452], [1.445, 1.444]], "Hf–C": [[2.537, 2.518], [2.554, 2.539], [2.512, 2.502], [2.535, 2.527]]}, "largest_move_in_the_slab_but_for_H_ang": {"O": 0.4}, "shortest_distance_to_its_periodic_images_ang": 6.13}, "parts_of_the_energy_eV": {"straining_the_slab": 0.41, "straining_the_adsorbate": 0.17, "between_its_periodic_images_without_the_slab": -0.01, "joining_the_two_in_those_shapes": -1.72}, "rVV10's_term_within_the_whole_eV": -0.51, "bader_charges_e": {"net_on_the_adsorbate's_atoms": 0.15, "at_its_closest_bonds_before_and_after": {"surface H (which had bonds to 1 O)": [0.62, 0.61], "adsorbate N (which had bonds to 2 C and 1 Hf)": [-1.26, -1.26]}}, "dipole_of_the_free_adsorbate_debye": 0.21, "shift_of_the_vacuum_level_on_adsorption_eV": -0.93, "structure": {"about": "In Å, from the slab's nearest atom, with z along the outward normal.", "cell_ang": [[12.857, 0.0, 0.0], [-2.052, 12.692, 0.0], [0.0, 0.0, 32.0]], "adsorbate": ["Hf -0.10 1.92 2.24", "C -0.13 4.46 2.04", "C 1.14 4.06 1.57", "C 0.96 3.29 0.40", "C -0.44 3.23 0.13", "C -1.11 3.95 1.15", "H -0.33 5.04 2.93", "H 2.09 4.26 2.04", "H 1.73 2.84 -0.20", "H -0.92 2.75 -0.71", "H -2.18 4.09 1.21", "C 0.85 0.89 4.75", "N 0.80 2.16 4.04", "C 1.47 3.19 4.80", "H 1.88 0.53 4.87", "H 0.41 0.98 5.75", "H 0.29 0.11 4.22", "H 1.41 4.15 4.29", "H 1.01 3.31 5.79", "H 2.53 2.95 4.96", "C 0.31 -1.16 1.89", "N 0.72 0.15 1.39", "C 2.13 0.07 0.97", "H -0.75 -1.14 2.18", "H 0.45 -1.93 1.12", "H 0.90 -1.47 2.76", "H 2.26 -0.70 0.19", "H 2.49 1.01 0.58", "H 2.77 -0.22 1.81", "C -2.83 0.92 1.66", "N -1.93 1.25 2.75", "C -2.59 1.16 4.03", "H -3.73 1.55 1.67", "H -2.34 1.07 0.69", "H -3.16 -0.13 1.70", "H -1.91 1.44 4.84", "H -2.95 0.14 4.23", "H -3.47 1.82 4.08"], "nearest_atoms_of_the_slab": ["H 0.00 0.00 0.00", "H 1.33 5.34 -0.45", "H -2.87 -0.44 -0.88", "O -1.47 1.35 -2.68", "H -0.31 -2.72 -1.10", "O 1.12 1.44 -2.22", "H -4.54 2.30 -0.66", "O -0.46 -0.29 -0.89", "O 2.24 3.80 -2.77", "O -3.78 -0.50 -1.20", "O -3.95 3.04 -0.78", "Si -0.17 0.45 -2.29", "O 3.41 -3.23 -0.76", "O -0.08 -3.64 -1.23", "O -2.61 4.69 -2.22", "O 2.23 -1.80 -2.67", "Si 2.12 2.25 -3.21", "O 1.64 5.86 -1.20", "O -0.11 4.83 -3.02", "H 2.64 -3.78 -0.60", "Si 3.57 -2.63 -2.25", "Si 1.42 5.19 -2.67", "Si -3.86 3.68 -2.26", "H 5.15 3.62 -1.07", "O 5.22 2.67 -1.20", "O 3.60 1.62 -3.09", "O 4.84 -1.63 -2.21", "Si -1.58 5.48 -3.18"]}}, "orbital_levels_from_the_vacuum_eV": {"about": "A thin slab's edges differ from a thick crystal's, and may be those of either face. An empty level within 1.2 eV of the vacuum is left out.", "r²SCAN+rVV10": {"clean_slab_over_the_whole_zone": {"highest_filled": -8.31, "lowest_empty": -1.59}, "free_adsorbate": {"highest_filled": -4.55}, "with_the_adsorbate_on_the_mesh": {"highest_filled": -5.08, "shares_of_those_on_the_adsorbate": [0.99]}}, "HSE06": {"clean_slab_over_the_whole_zone": {"highest_filled": -9.17, "lowest_empty": -1.4}, "free_adsorbate": {"highest_filled": -5.15}, "with_the_adsorbate_on_the_mesh": {"highest_filled": -5.68, "shares_of_those_on_the_adsorbate": [0.99]}}}, "runs_below": "They are those on the slab with its adsorbate, and any that ran out of memory. The references' had like inputs, and are left out with their warnings. The first steps were stopped after six on purpose, which the DFT code can call a failure.", "run_times": ["run in the DFT code that needed more memory, 3 runs: 83 to 124 s each on 8 vCPUs (AMD EPYC).", "relaxations with a learned potential, and not DFT, 2 runs (150 atoms): 3 to 76 s each on one shared H100.", "anneals by molecular dynamics, and relaxations with a learned potential, and not DFT (150 atoms): 50 s on one shared H100.", "search for poses with the learned potential PET-MAD-S 1.6.0 and D3, 2 runs (150 atoms): 1,847 to 1,859 s each on 16 vCPUs (AMD EPYC, Intel Xeon).", "r²SCAN+rVV10 first steps from several poses in the DFT code, 4 runs (150 atoms): 212 to 372 s each on 8 vCPUs (AMD EPYC).", "r²SCAN+rVV10 relaxation, 5 runs (150 atoms): 156 to 450 s each on 8 vCPUs (AMD EPYC).", "r²SCAN+rVV10 single point, 2 runs (150 atoms): 92 to 144 s each on 16 vCPUs (AMD EPYC).", "rev-vdW-DF2 and RPBE single points (150 atoms): 40 s on 8 vCPUs (AMD EPYC).", "HSE06 single point (150 atoms): 20 s on one H200.", "ωB97M-V single point (150 atoms): 27 s on one H200."]}